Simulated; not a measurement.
{"formula": "NiNpCl6", "space_group": "P-31m", "property": "Bader charges", "method": {"name": "r²SCAN+U+rVV10 (U = 2.4 eV on Ni), with Bader's analysis of the density", "program": "our DFT code", "known_error": "In our tests on over 100 crystals, our DFT code's and VASP's mean charges of an element differed by 0.01 e in the median, and by about 0.3 e at most, in perchlorates, where our DFT code's match a calculation with all the electrons."}, "notes": ["A Bader charge is not an oxidation state: in a salt it's usually smaller, and in an alloy it also counts how the atoms share the space.", "Our own script averages the atoms' charges, and gives any maximum of the density on a bond between two like atoms of a non-metal or metalloid to those atoms.", "The values leave out spin–orbit coupling.", "The remaining notes are on the crystal's structure and ground state.", "A partly filled 5f shell has several states in r²SCAN, and a calculation can end in one that is up to 0.1 eV per atom above the lowest, with another gap and another ranking of the magnetic orders.", "The ground state's moments on neptunium are the spins alone, without the orbital moments that spin–orbit coupling brings. The real moments on neptunium, and their order, may be quite different, or they may vanish.", "r²SCAN puts the filled 5f levels of neptunium too high and the empty ones too low, so the real gap may be much wider than r²SCAN's, as it was by 1.5 to 2 eV in our tests of three dioxides.", "r²SCAN+U+rVV10 can choose the wrong magnetic order, or give one to a crystal that really has none."], "caution": "The crystal's structure or ground state is in some doubt; see the notes after the results.", "values": {"mean_charges_e": {"Ni": 1.13, "Np": 2.29, "Cl": -0.57}, "mean_basin_volumes_Å3": {"Ni": 10.1, "Np": 18.5, "Cl": 30.5}}, "structure": {"cell": {"a": 6.232, "c": 6.347}, "sites": [["Ni", "1a", 0, 0, 0], ["Np", "1b", 0, 0, 0.5], ["Cl", "6k", 0.3132, 0, 0.2273]], "relaxed_in": "r²SCAN+U+rVV10 (U = 2.4 eV on Ni)", "starting_structure": "a calculated one from the Alexandria database"}, "ground_state": {"method": "r²SCAN+U+rVV10", "program": "our DFT code", "energy_above_hull_meV_per_atom": 64, "magnetic_order": "antiferromagnetic", "kind_of_order_is_decided_in_this_method": false}, "notes_on_the_results": {"notes": ["The remaining notes are on the crystal's structure and ground state.", "The crystal's relaxation began in space group C2/m with 8 atoms in the primitive cell, and ended within 0.03 Å of the higher symmetry of space group P-31m.", "The magnetic order is undecided, since the lowest states are too close to rank with confidence."]}, "run_times": {"this_property": ["Our DFT code, r²SCAN+U+rVV10 single point with Bader charges (16 atoms, 90 k-points, spin-polarised): 1.7 min on 16 vCPUs (Intel Xeon)."]}}